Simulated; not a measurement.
{"formula": "AgInTeSe", "space_group": "I2_12_12_1", "property": "point defect", "of": {"defect": "Se vacancy"}, "method": {"name": "HSE06 supercell at one k-point, with the atoms held where r²SCAN+rVV10 left them after a search in PBEsol, and corrected for its size", "program": "VASP 6.6.1, with our DFT code for the band gap and the permittivities, and pydefect 0.10.1 for the correction", "known_error": "Seven anion vacancies' levels were 0.5 eV from measured ones on average."}, "notes": ["Charges from +2 to −2 were calculated, in a supercell of 48 atoms whose images lie 11.8 Å apart. There, at one mean-value k-point, away from Γ, VASP relaxed 13 defect structures with PBEsol, and then, with r²SCAN+rVV10, the best at each charge that the defect held. A relaxation stops, often at its first step in the second functional, once it is predicted to gain under 4 meV more in the first or 8 meV in the second, and that gain is counted. One that runs out of steps may have up to 50 meV left. The size correction (after Kumagai and Oba) uses a static permittivity taken as 10.6 to 11.0 by axis. In our DFT code's perturbation theory with r²SCAN a polar vibration is too near zero in frequency to fix the permittivity, and that vibration is taken as real and very soft. That functional gives this crystal a direct gap of only 0.49 eV, so the permittivity is a rough one, from a coarse k-mesh that avoids the points of high symmetry.", "The remaining notes are on the crystal's structure and ground state.", "r²SCAN+rVV10 puts Cu's and Ag's filled d levels too high, so such a compound's gap is typically 0.6 to 1.1 eV too narrow, and can close.", "With spin–orbit coupling a gap in r²SCAN+rVV10 is usually too narrow, so it needn't be nearer the real one than the gap without."], "caution": "Some of these results are doubtful; see the notes after them.", "values": {"host_band_gap_eV": 0.95, "stable_charges": null, "transition_levels": [{"charges": "+2/0", "above_valence_band_eV": null, "below_conduction_band_eV": null}]}, "structure": {"cell": {"a": 6.239, "b": 6.37, "c": 12.242}, "sites": [["Ag", "4c", 0, 0.25, 0.1101], ["In", "4c", 0, 0.25, 0.6203], ["Te", "4a", 0.7618, 0, 0.25], ["Se", "4b", 0.25, 0.9871, 0]], "relaxed_in": "r²SCAN+rVV10", "starting_structure": "a calculated one from the Materials Project"}, "ground_state": {"method": "r²SCAN+rVV10", "program": "our DFT code", "energy_above_hull_meV_per_atom": 11, "magnetic_order": "none"}, "notes_on_the_results": {"notes": ["VASP then ran HSE06 on five of the defect's structures and on the perfect cell, with the atoms held. Those are the states that were stable in r²SCAN or might become so, and the hybrid hasn't tested any other charge. The valence-band top is the perfect cell's highest level, moved by r²SCAN's step from its k-point to the true top, and the gap of 1.0 eV is HSE06's by our DFT code. These values leave out spin–orbit coupling, which narrows the ground state's gap by 0.13 eV.", "The study in r²SCAN has these doubts. At a charge of 0 the search missed a lower structure, that of the next charge, so its energy and levels aren't settled. That charge may be the lowest in mid-gap, so the energy there isn't settled. The hybrid ran only on its structures, so a level beside a charge of 0 isn't settled here either.", "As the Fermi level rises through the gap, the defect's charge seems to go from +2 to 0. (+2/0) isn't settled, and came out 0.29 eV above the valence-band top and 0.67 eV below the conduction-band bottom. It takes more than one electron at once, and there the charge +1 lies at most 0.29 eV higher (which is what a free hole adds to the charge of 0), so the size of any negative U isn't known. No negative state was found to be stable in the gap (though the crossing (0/−1) lies only 0.23 eV inside the conduction band).", "Counting from the valence-band top, the study from r²SCAN+rVV10's energies, in the same gap, has (+2/0) at 0.16 eV; (0/−1) at 0.77 eV. Not all of that study's levels are settled.", "At a charge of +2, its 2 nearest In (at first 2.62 Å away) move about 0.85 Å outwards, and its 2 nearest Ag (at first 2.66 Å away) move about 0.8 Å outwards. At a charge of 0, its 2 nearest In (at first 2.62 Å away) move about 0.55 Å inwards, and its 2 nearest Ag (at first 2.66 Å away) move about 0.75 Å outwards.", "That near the valence-band top, and at so high a charge, (+2/0) may not lie in the gap at all, given the error of the correction for the cell's size."]}, "run_times": {"this_property": ["Our DFT code, r²SCAN single point, 2 runs (8 atoms): 9 s (36 k-points) and 19 s (147 k-points) on 4 vCPUs (AMD EPYC).", "Our DFT code, r²SCAN single point with band energies, 3 runs (8 atoms): from 8 s (75 k-points, bands at 4 k-points) to 33 s (96 k-points, bands at 95 k-points) on 4 vCPUs, summing to 52 s.", "Our DFT code, HSE06 single point with band energies (8 atoms, 75 k-points, bands at 1 k-point): 1.7 min on 16 vCPUs (AMD EPYC).", "Our DFT code, HSE06 single point (8 atoms, 75 k-points): 45 s on 16 vCPUs (AMD EPYC).", "Our DFT code, r²SCAN DFPT permittivity and Born charges with their ground state (8 atoms, 32 k-points): 5.5 min on 4 vCPUs (AMD EPYC).", "Our DFT code, r²SCAN DFPT Γ-point phonons with their ground state (8 atoms, 32 k-points): 12 min on 4 vCPUs (AMD EPYC 9R45).", "pydefect, finite-size charge corrections, 19 runs: 2 to 3 s each on 4 vCPUs, summing to 43 s.", "Its runs, timed or not, include those on the perfect crystal, and the semilocal search for the defect's structures."]}}